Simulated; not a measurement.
{"material": "amorphous SiO₂/largely crystalline HfO₂ with an oxide layer of 75% Sr and 25% Zr", "family": "dipole layers between amorphous silica and largely crystalline hafnia", "design": {"dopant": "Sr", "codopant": "Zr", "share": 25}, "added_cations_1e14_per_cm2": {"Sr": 5.44, "Zr": 1.81}, "method": "Learned potentials made this structure. NEP89 quenched the two films, and PET-MAD relaxed them, and then, with every mass set to 25 u, melted the middle of the stack at 5000 K, held it at 3200 K for 4.5 ps, cooled it to 1400 K in 9 ps and then to 100 K, and relaxed it. r²SCAN at 500 eV (PAW, Γ point, dipole correction) then relaxed it for up to 12 steps, towards 0.12 eV/Å. Atoms tagged 0 stayed where the potentials put them, and those tagged 2 moved as one body. The undoped stacks' and crystalline oxides' values were calculated beforehand in the DFT code, with the same PAW files. A threshold shift is the vacuum step of a blank, which is the same stack with a layer of HfO₂, less this stack's.", "check_against_measurements": "This method missed its check: for six elements, differences between mean shifts were 0.32 V off, where 0.25 was allowed and predicting no change gives 0.44. That supports a large change's direction, and not its size. The other quantities are unchecked. Measured with Sr alone, in other stacks: the most negative of five caps of unknown dose (Kirsch et al., Applied Physics Letters, 2008), whose shifts were 0.25 to 0.6 V in size (Sivasubramani et al., VLSI Symposium 2007). No measured shift was compared for Zr.", "limits": "There is no silicon channel, gate metal or fixed charge, and the layer was put at the interface by hand. The potentials have no explicit long-range electrostatics. PET-MAD's energies favour large dipoles more than r²SCAN's do, so it probably exaggerates differences between layers. The slab's free faces can set its gap. The melt's height is fixed by an assumed volume for each oxide, which the added thickness mostly repeats.", "note": "This is one small glass. Its step scatters from glass to glass by 0.6 to 1.2 V, depending on the layer, so only the mean of many is a prediction. A state's shares are as the DFT code divides it among the atoms, and another division would give other shares.", "zero_of_the_shifts": "The blank only adds HfO₂ to HfO₂, which should shift nothing, yet its vacuum step lies 0.26 ± 0.05 V from that of the stack with no layer, for an unknown cause. So the zero of these shifts is unsure by about that much, and those from the blank were mostly more negative than the measured ones.", "threshold_shift_of_all_cells_V": {"mean": -1.057, "standard_error": 0.075, "cells": 128, "mean_from_the_stack_with_no_layer": -0.793}, "r2SCAN": {"vacuum_step_hafnia_less_silica_eV": 0.877, "slab_gap_eV": 2.402, "highest_filled_state_shares": {"Si": 0.0, "O": 0.94, "Hf": 0.03, "Zr": 0.0, "Sr": 0.02}, "lowest_empty_state_shares": {"Si": 0.3, "O": 0.63, "Hf": 0.0, "Zr": 0.05, "Sr": 0.01}, "threshold_shift_V": -2.809, "largest_force_left_eV_per_angstrom": 0.088, "dopants": {"Sr": {"effective_coordination_number": 5.34, "oxygen_bond_angstrom": 2.522, "share_of_its_oxygens_on_Si": 0.33, "share_of_its_oxygens_on_Hf": 0.67}, "Zr": {"effective_coordination_number": 4.8, "oxygen_bond_angstrom": 2.014, "share_of_its_oxygens_on_Si": 0.3, "share_of_its_oxygens_on_Hf": 0.6}}, "Si_O_Si_bridges": 43, "oxygens_on_one_Si": 9, "O_O_bonds": 0}, "structure_from_the_learned_potentials": {"cell_angstrom": [10.5, 10.5, 29.0], "elements": "Si O O O O Si Si O O O Si O Si O O Si Si O Si Si O O O O O O O Si O O Si O O O O O O O Si O Si Si O O Si O Si O O O O Si O O O O Si O O O Si O O Si O O Si O O Si Si Si O Hf Hf O O O O O O O O Hf O Hf O O O O O Hf O Hf O Hf O O O O O Hf Hf O O Hf Hf O O O O O Hf Hf O O O O Hf Hf O O O O Hf Hf O O O O Hf Hf O O Hf Hf O Hf Hf O O O Hf O Zr Zr Sr O O Sr O O O Sr O O Sr O Sr Sr O O", "tags": "000001011011011100101010101100101100001101100101011011011110000110100100221222121111112221212121122121112212111222111122122112111222222112212211111111111111111111", "positions_angstrom": [[2.89, 8.423, 5.686], [7.888, 6.806, 6.034], [8.286, 2.009, 7.012], [9.665, 8.575, 5.538], [4.387, 8.602, 5.11], [8.712, 0.785, 13.204], [6.776, 9.222, 8.567], [4.074, 3.193, 9.821], [3.788, 7.094, 13.967], [8.072, 8.752, 7.703], [10.481, 9.35, 11.859], [7.878, 6.434, 10.427], [1.938, 3.24, 6.753], [7.275, 0.11, 9.286], [8.637, 6.382, 13.03], [8.75, 5.31, 9.745], [1.843, 8.073, 8.227], [3.144, 2.26, 6.273], [8.168, 7.271, 11.833], [1.388, 6.0, 6.228], [6.282, 2.232, 10.507], [4.971, 0.527, 5.521], [1.345, 8.537, 12.184], [1.742, 9.541, 5.328], [9.449, 2.16, 13.679], [8.966, 5.626, 8.222], [9.401, 4.193, 10.555], [8.703, 3.012, 14.971], [0.643, 9.047, 7.686], [0.4, 2.81, 6.449], [0.841, 1.086, 9.757], [2.182, 4.626, 5.99], [4.043, 8.478, 11.48], [8.613, 1.921, 16.176], [7.006, 9.18, 5.276], [5.868, 2.868, 5.965], [1.496, 6.551, 7.759], [10.315, 5.756, 5.93], [2.554, 7.838, 11.329], [6.082, 8.329, 9.716], [8.16, 8.385, 6.109], [6.961, 0.732, 10.738], [8.247, 1.012, 11.638], [10.125, 0.452, 6.058], [8.85, 5.644, 6.599], [2.391, 1.02, 9.14], [0.329, 9.528, 6.148], [2.103, 8.092, 9.79], [4.987, 1.571, 8.024], [1.303, 2.487, 10.612], [2.645, 6.28, 11.733], [9.874, 1.693, 7.03], [0.329, 10.41, 10.684], [5.853, 10.31, 11.449], [2.157, 7.042, 5.25], [6.672, 7.935, 12.183], [5.599, 8.727, 11.227], [2.208, 4.849, 13.861], [9.249, 8.412, 11.351], [5.635, 9.435, 7.44], [4.702, 1.822, 6.432], [6.578, 3.609, 8.326], [3.113, 8.473, 7.303], [3.345, 5.746, 13.185], [9.929, 10.155, 13.162], [1.97, 3.516, 8.338], [2.566, 2.63, 9.541], [10.328, 1.296, 8.515], [8.047, 4.34, 6.135], [5.468, 2.666, 9.134], [7.188, 3.207, 6.857], [5.518, 9.542, 5.827], [3.516, 2.071, 22.062], [0.015, 0.601, 23.455], [1.925, 7.498, 18.454], [7.011, 2.071, 22.066], [5.26, 4.558, 23.832], [5.266, 7.0, 23.883], [5.232, 8.729, 20.237], [5.267, 9.808, 23.828], [9.689, 4.258, 15.158], [0.242, 8.609, 18.142], [1.395, 5.617, 18.909], [1.75, 1.988, 18.248], [1.752, 0.603, 19.874], [10.467, 4.545, 19.778], [0.012, 4.599, 21.875], [0.01, 7.322, 22.07], [0.02, 9.85, 21.871], [8.247, 9.007, 15.912], [1.768, 9.805, 23.826], [3.517, 8.182, 15.642], [3.512, 4.6, 21.876], [3.562, 10.137, 19.702], [0.013, 2.074, 22.069], [7.189, 4.652, 19.748], [6.661, 8.941, 18.07], [3.513, 7.32, 22.072], [8.761, 4.558, 23.83], [8.724, 8.705, 20.176], [7.017, 7.318, 22.063], [3.4, 4.594, 19.712], [10.496, 9.943, 19.71], [5.549, 1.676, 16.342], [1.767, 1.747, 23.878], [3.516, 0.601, 23.453], [7.028, 10.044, 19.736], [8.759, 7.003, 23.89], [10.483, 0.77, 18.082], [8.79, 0.686, 19.928], [5.257, 9.475, 15.413], [3.519, 9.845, 21.871], [7.014, 5.852, 23.459], [8.762, 3.188, 22.357], [5.23, 3.706, 20.143], [3.493, 8.818, 18.04], [2.292, 9.61, 15.192], [5.094, 7.028, 16.487], [7.012, 0.603, 23.457], [8.763, 8.438, 22.354], [3.491, 3.498, 18.063], [1.761, 4.555, 23.831], [8.767, 9.811, 23.822], [7.078, 3.361, 18.246], [6.864, 10.477, 16.073], [1.762, 8.436, 22.354], [3.713, 6.472, 19.265], [1.791, 3.38, 20.229], [6.543, 6.183, 18.779], [5.261, 1.752, 23.885], [5.262, 3.191, 22.357], [5.266, 8.436, 22.356], [1.757, 6.997, 23.884], [7.014, 9.848, 21.874], [0.008, 5.851, 23.46], [5.217, 7.55, 18.371], [8.959, 5.736, 19.502], [1.764, 3.189, 22.355], [3.51, 5.85, 23.462], [1.813, 8.604, 20.245], [8.761, 1.751, 23.884], [7.014, 4.596, 21.875], [5.293, 2.141, 18.214], [7.149, 0.808, 18.047], [8.798, 2.045, 18.378], [5.85, 3.324, 12.844], [10.468, 4.525, 12.831], [7.469, 0.426, 14.099], [4.76, 4.976, 12.819], [0.104, 10.228, 15.881], [4.628, 2.088, 13.239], [3.533, 0.957, 18.101], [0.002, 3.358, 18.169], [6.682, 7.394, 14.722], [1.654, 2.056, 16.306], [7.282, 3.461, 14.235], [3.571, 1.099, 15.191], [5.32, 0.798, 19.844], [1.416, 4.564, 16.197], [8.605, 7.498, 17.933], [2.12, 6.981, 16.529], [8.792, 3.288, 20.238]]}, "structure_after_r2SCAN": {"cell_angstrom": [10.5, 10.5, 29.0], "elements": "Si O O O O Si Si O O O Si O Si O O Si Si O Si Si O O O O O O O Si O O Si O O O O O O O Si O Si Si O O Si O Si O O O O Si O O O O Si O O O Si O O Si O O Si O O Si Si Si O Hf Hf O O O O O O O O Hf O Hf O O O O O Hf O Hf O Hf O O O O O Hf Hf O O Hf Hf O O O O O Hf Hf O O O O Hf Hf O O O O Hf Hf O O O O Hf Hf O O Hf Hf O Hf Hf O O O Hf O Zr Zr Sr O O Sr O O O Sr O O Sr O Sr Sr O O", "tags": "000001011011011100101010101100101100001101100101011011011110000110100100221222121111112221212121122121112212111222111122122112111222222112212211111111111111111111", "positions_angstrom": [[2.89, 8.423, 5.686], [7.888, 6.806, 6.034], [8.286, 2.009, 7.012], [9.665, 8.575, 5.538], [4.387, 8.602, 5.11], [8.73, 0.691, 13.196], [6.776, 9.222, 8.567], [4.075, 3.18, 9.802], [3.835, 6.876, 13.896], [8.072, 8.752, 7.703], [10.536, 9.296, 11.841], [7.907, 6.402, 10.415], [1.938, 3.24, 6.753], [7.268, 0.113, 9.262], [8.669, 6.293, 12.991], [8.772, 5.272, 9.745], [1.843, 8.073, 8.227], [3.144, 2.26, 6.273], [8.21, 7.227, 11.826], [1.388, 6.0, 6.228], [6.276, 2.189, 10.51], [4.971, 0.527, 5.521], [1.397, 8.482, 12.162], [1.742, 9.541, 5.328], [9.404, 2.1, 13.643], [8.966, 5.626, 8.222], [9.413, 4.125, 10.517], [8.704, 2.86, 15.022], [0.643, 9.047, 7.686], [0.4, 2.81, 6.449], [0.852, 1.058, 9.75], [2.182, 4.626, 5.99], [4.082, 8.399, 11.467], [8.692, 1.688, 16.141], [7.006, 9.18, 5.276], [5.868, 2.868, 5.965], [1.496, 6.551, 7.759], [10.315, 5.756, 5.93], [2.596, 7.757, 11.32], [6.103, 8.302, 9.7], [8.16, 8.385, 6.109], [6.972, 0.696, 10.737], [8.273, 0.934, 11.615], [10.125, 0.452, 6.058], [8.85, 5.644, 6.599], [2.39, 1.014, 9.093], [0.329, 9.528, 6.148], [2.132, 8.063, 9.778], [4.987, 1.571, 8.024], [1.318, 2.446, 10.608], [2.67, 6.187, 11.652], [9.874, 1.693, 7.03], [0.368, 10.345, 10.639], [5.862, 10.264, 11.421], [2.157, 7.042, 5.25], [6.72, 7.887, 12.166], [5.634, 8.673, 11.229], [2.189, 4.671, 13.744], [9.306, 8.349, 11.338], [5.635, 9.435, 7.44], [4.702, 1.822, 6.432], [6.578, 3.609, 8.326], [3.113, 8.473, 7.303], [3.342, 5.566, 13.097], [10.0, 10.119, 13.128], [1.97, 3.516, 8.338], [2.569, 2.613, 9.532], [10.328, 1.296, 8.515], [8.047, 4.34, 6.135], [5.479, 2.656, 9.145], [7.188, 3.207, 6.857], [5.518, 9.542, 5.827], [3.615, 1.684, 21.993], [0.114, 0.214, 23.386], [2.019, 7.133, 18.404], [7.11, 1.684, 21.997], [5.359, 4.171, 23.763], [5.365, 6.613, 23.814], [5.33, 8.356, 20.147], [5.366, 9.421, 23.759], [9.685, 4.114, 15.216], [0.343, 8.258, 18.065], [1.495, 5.256, 18.855], [1.839, 1.626, 18.222], [1.85, 0.226, 19.812], [10.564, 4.179, 19.72], [0.111, 4.212, 21.806], [0.109, 6.935, 22.0], [0.119, 9.463, 21.802], [8.34, 8.748, 15.784], [1.867, 9.418, 23.757], [3.575, 7.872, 15.642], [3.612, 4.213, 21.807], [3.666, 9.771, 19.644], [0.112, 1.687, 22.0], [7.288, 4.298, 19.687], [6.764, 8.595, 17.969], [3.612, 6.933, 22.003], [8.86, 4.172, 23.761], [8.819, 8.328, 20.088], [7.117, 6.931, 21.994], [3.492, 4.234, 19.651], [10.583, 9.572, 19.652], [5.643, 1.375, 16.296], [1.866, 1.36, 23.809], [3.615, 0.214, 23.384], [7.129, 9.674, 19.676], [8.858, 6.616, 23.821], [10.57, 0.422, 18.04], [8.881, 0.321, 19.878], [5.34, 9.165, 15.373], [3.618, 9.458, 21.802], [7.113, 5.465, 23.39], [8.861, 2.802, 22.288], [5.324, 3.327, 20.051], [3.583, 8.457, 17.952], [2.354, 9.282, 15.145], [5.166, 6.671, 16.415], [7.111, 0.216, 23.388], [8.862, 8.051, 22.285], [3.583, 3.151, 17.992], [1.86, 4.168, 23.762], [8.866, 9.424, 23.754], [7.176, 3.022, 18.184], [6.924, 10.182, 16.049], [1.862, 8.049, 22.285], [3.812, 6.104, 19.175], [1.89, 2.995, 20.142], [6.646, 5.835, 18.722], [5.36, 1.365, 23.816], [5.361, 2.804, 22.288], [5.365, 8.05, 22.287], [1.856, 6.61, 23.815], [7.113, 9.461, 21.805], [0.108, 5.464, 23.391], [5.325, 7.19, 18.309], [9.06, 5.358, 19.402], [1.863, 2.802, 22.286], [3.609, 5.463, 23.393], [1.91, 8.224, 20.169], [8.86, 1.364, 23.815], [7.114, 4.209, 21.806], [5.385, 1.808, 18.192], [7.238, 0.47, 18.004], [8.892, 1.705, 18.344], [5.846, 3.145, 12.929], [10.415, 4.412, 12.888], [7.488, 0.25, 14.045], [4.738, 4.766, 12.705], [0.187, 9.892, 15.864], [4.605, 1.907, 13.247], [3.633, 0.602, 18.05], [0.103, 3.006, 18.104], [6.745, 7.119, 14.709], [1.728, 1.717, 16.261], [7.26, 3.341, 14.34], [3.649, 0.768, 15.19], [5.418, 0.433, 19.794], [1.522, 4.219, 16.18], [8.712, 7.141, 17.872], [2.191, 6.627, 16.461], [8.89, 2.921, 20.162]]}, "run_times": ["melt and quench of 2 cells with the learned potential PET-MAD, 64 runs (162 atoms): 3,407 to 6,170 s each on 4 vCPUs (AMD EPYC).", "r²SCAN relaxation, 128 runs (162 atoms): 111 to 1,262 s each on 16 vCPUs (AMD EPYC, Intel Xeon).", "HSE06 single point, 4 runs (162 atoms): 439 to 702 s each on 16 vCPUs (AMD EPYC)."]}